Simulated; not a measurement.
{"formula": "LaMg12", "space_group": "I4/mmm", "property": "relaxed structure and formation energy", "method": {"name": "r²SCAN", "program": "dft", "known_error": "On alloys and other crystals with few anions or none in our tests, it missed measured formation enthalpies by 0.05 eV per atom and volumes by 1.5% on average. Its competing phases and elements may have used any of our builds. Put on one zero, their energies agreed within 0.13 meV per atom in nine of ten, but about one magnetic run in fifty ended in another state."}, "notes": ["A learned potential took the relaxation's first steps, and DFT finished it. No distortion of lower symmetry was looked for, except any that an order of spins or orbitals brings, so the crystal may be unstable against one.", "The hull is built from a list of measured and predicted phases of these elements, in the same method. Most of those were relaxed by a learned potential and then loosely by DFT, which in a few left the potential's cell as it was.", "The states at the Fermi level are averaged over about 0.1 eV.", "A label such as Mg1 counts that element's sites, in the structure's order.", "The formation energy is relative to double hcp La and hcp Mg.", "Our list of phases has no other structure of this formula, so none was compared.", "The relaxed crystal is itself among the listed phases, one from the Materials Project."], "structure": {"cell": {"a": 10.319, "c": 5.909}, "sites": [["La", "2a", 0, 0, 0], ["Mg", "8f", 0.25, 0.25, 0.25], ["Mg", "8i", 0.3525, 0, 0], ["Mg", "8j", 0.2854, 0.5, 0]], "relaxed_in": "r²SCAN", "before_relaxation": {"source": "a calculated one from the Materials Project", "space_group": "I4/mmm", "cell": {"a": 10.273, "c": 5.923}, "sites": [["La", "2a", 0, 0, 0], ["Mg", "8f", 0.25, 0.25, 0.25], ["Mg", "8i", 0.3519, 0, 0], ["Mg", "8j", 0.2855, 0.5, 0]]}}, "values": {"formation_energy_eV_per_atom": -0.07, "energy_above_hull_meV_per_atom": 0, "cohesive_energy_eV_per_atom": 1.95, "band_gap_eV": 0.0, "states_at_fermi_level_per_eV_per_atom": 0.37, "unenhanced_sommerfeld_coefficient_mJ_per_K2_per_mol_of_atoms": 0.87, "density_g_per_cm3": 2.27, "volume_Å3_per_atom": 24.2, "magnetic_order": "none", "dimensions_of_bonding": 3, "is_polar": false, "nearest_neighbours_Å": {"Mg–Mg": 2.95, "La–Mg": 3.64}, "neighbours": {"La": "20 Mg (4 at 3.64, 8 at 3.69 and 8 at 3.94 Å)", "Mg1": "10 Mg (2 at 2.95, 4 at 3.00 and 4 at 3.16 Å) and 2 La at 3.94 Å [icosahedron]", "Mg2": "13 Mg at 3.04 to 3.66 Å and 1 La at 3.64 Å", "Mg3": "10 Mg at 3.00 to 3.32 Å and 2 La at 3.69 Å [distorted icosahedron]"}, "lowest_mixture_of_other_formulas": [{"formula": "La2Mg17", "space_group": "P6_3/mmc", "share_of_atoms": 0.731, "formation_energy_eV_per_atom": -0.093, "structure_is_from": "the Materials Project"}, {"formula": "Mg", "share_of_atoms": 0.269}], "energy_above_that_mixture_meV_per_atom": -2}, "notes_on_the_results": {"notes": ["No moments survive from a start with parallel spins."]}, "run_times": {"relaxation_and_ground_state": ["The learned potential PET-MAD, first guess at the structure, which DFT may not use (13 atoms): 14 s on 4 vCPUs (AMD EPYC).", "r²SCAN single point, 4 runs (13 atoms): from 7 s (96 k-points, light settings) to 28 s (32 k-points, spin-polarised) on 4 vCPUs (AMD EPYC), summing to 63 s.", "r²SCAN relaxation (13 atoms, 160 k-points, 4 steps): 8 s on 16 vCPUs (AMD EPYC).", "r²SCAN single point with band energies (13 atoms, 160 k-points, bands at 84 k-points): 7 s on 16 vCPUs (AMD EPYC).", "Together these used 9.1 vCPU-minutes."]}}